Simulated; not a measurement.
{"formula": "RuSbP", "space_group": "P2_1/c", "property": "Bader charges", "method": {"name": "r²SCAN, with Bader's analysis of the density", "program": "our DFT code", "known_error": "In our tests on over 100 crystals, our DFT code's and VASP's mean charges of an element differed by 0.01 e in the median, and by about 0.3 e at most, in perchlorates, where our DFT code's match a calculation with all the electrons."}, "notes": ["A Bader charge is not an oxidation state: in a salt it's usually smaller, and in an alloy it also counts how the atoms share the space.", "Our own script averages the atoms' charges, and gives any maximum of the density on a bond between two like atoms of a non-metal or metalloid to those atoms.", "Electrons between the atoms, as in an electride, count as an atom's unless the density has a maximum there.", "The values leave out spin–orbit coupling."], "structure": {"cell": {"a": 6.164, "b": 6.219, "c": 6.204, "beta": 109.62}, "sites": [["Ru", "4e", 0.1991, 0.0179, 0.1938], ["Sb", "4e", 0.3528, 0.6186, 0.1393], ["P", "4e", 0.1446, 0.1489, 0.8339]], "relaxed_in": "r²SCAN", "starting_structure": "a calculated one from the Alexandria database"}, "values": {"mean_charges_e": {"Ru": -0.15, "Sb": 0.4, "P": -0.25}, "mean_basin_volumes_Å3": {"Ru": 16.6, "Sb": 22.2, "P": 17.2}}, "ground_state": {"method": "r²SCAN", "program": "our DFT code", "energy_above_hull_meV_per_atom": 102, "magnetic_order": "none"}, "run_times": {"this_property": ["Our DFT code, r²SCAN single point with Bader charges (12 atoms, 392 k-points): 19 s on 16 vCPUs (Intel Xeon)."]}}